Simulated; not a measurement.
{"formula": "AgVOF4", "space_group": "P2_1/c", "property": "band gap", "method": {"name": "HSE06, without phonons or spin–orbit coupling, but for the values that name the coupling", "program": "dft", "known_error": "In our tests on 25 oxides of early transition metals to which it gave 2 to 4 eV, HSE06 missed the measured gap, mostly an edge of absorption, by 0.4 eV on average, and was usually too wide."}, "notes": ["Coordinates of k are in the reciprocal axes of the conventional cell."], "caution": "The crystal's structure or ground state is in some doubt; see the notes after the results.", "values": {"band_gap_eV": 3.29, "gap_type": "direct", "valence_top_at": "zone-boundary point k = (0.5, 0, 0)", "conduction_bottom_at": "zone-boundary point k = (0.5, 0, 0)", "least_direct_gap_eV": 3.29, "band_gap_with_spin_orbit_eV": 3.22}, "structure": {"cell": {"a": 5.44, "b": 4.913, "c": 13.816, "beta": 98.56}, "sites": [["Ag", "4e", 0.1741, -0.0319, 0.4158], ["V", "4e", 0.3414, -0.0022, 0.1419], ["O", "4e", 0.1695, 0.7041, 0.5712], ["F", "4e", 0.1164, 0.212, 0.1877], ["F", "4e", 0.3893, 0.2223, 0.5598], ["F", "4e", 0.3505, 0.1099, 0.8716], ["F", "4e", 0.3811, 0.6754, 0.7592]], "relaxed_in": "r²SCAN", "starting_structure": "a calculated one from the Materials Project"}, "ground_state": {"method": "r²SCAN", "program": "dft", "energy_above_hull_meV_per_atom": 0, "band_gap_eV": 1.81, "magnetic_order": "none"}, "notes_on_the_results": {"notes": ["The conduction bands are as low at a point near k = (0.42, 0.39, 0.25), to within 0.01 eV.", "The gap with spin–orbit coupling is HSE06's, less the 0.07 eV that the coupling takes from the gap in r²SCAN on this structure.", "The remaining notes are on the crystal's structure and ground state.", "The crystal's relaxation moved far from the starting structure."]}, "run_times": {"this_property": ["HSE06 single point with band energies (28 atoms, 36 k-points, bands at 2 k-points): 2.6 min on 16 vCPUs (AMD EPYC).", "r²SCAN+SOC single point with band energies (28 atoms, 32 k-points, with a search for the band edges over many further k-points): 20 min on 16 vCPUs (AMD EPYC).", "Together these used 6.0 vCPU-hours.", "Of these, the runs added for a study of the band edges with spin–orbit coupling (methods run: r²SCAN+SOC) used 5.4 vCPU-hours.", "A calculation may also rest on runs that weren't added for it."]}}